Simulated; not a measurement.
{"formula": "Yb8Si11", "space_group": "Imm2", "property": "relaxed structure and formation energy", "method": {"name": "r²SCAN", "program": "our DFT code", "known_error": "On alloys and other crystals with few anions or none in our tests, it missed measured formation enthalpies by 0.05 eV per atom and volumes by 1.5% on average. Its competing phases and elements may have used any of our builds. Put on one zero, their energies agreed within 0.13 meV per atom in nine of ten, but about one magnetic run in fifty ended in another state."}, "notes": ["A learned potential took the relaxation's first steps, and DFT finished it. No distortion of lower symmetry was looked for, except any that an order of spins or orbitals brings, so the crystal may be unstable against one.", "The hull is built from a list of measured and predicted phases of these elements, in the same method. Most of those were relaxed by a learned potential and then loosely by DFT, which in a few left the potential's cell as it was.", "The states at the Fermi level are averaged over about 0.1 eV.", "A label such as Yb1 counts that element's sites, in the structure's order.", "The formation energy is relative to fcc Yb and diamond Si.", "Our list of phases has no other structure of this formula, so none was compared.", "r²SCAN binds trivalent Yb too weakly, by about 0.6 eV for each Yb atom beyond its usual error, and divalent YbCl₂ by 0.4, in our tests against measurement. It also puts Yb's filled 4f levels too high, which narrows the gap of a compound of divalent Yb or closes it."], "values": {"formation_energy_eV_per_atom": -0.649, "energy_above_hull_meV_per_atom": 5, "cohesive_energy_eV_per_atom": 4.2, "band_gap_eV": 0.0, "states_at_fermi_level_per_eV_per_atom": 0.78, "unenhanced_sommerfeld_coefficient_mJ_per_K2_per_mol_of_atoms": 1.83, "density_g_per_cm3": 7.25, "volume_Å3_per_atom": 20.42, "magnetic_order": "none", "formation_energy_with_spin_orbit_eV_per_atom": -0.668, "band_gap_with_spin_orbit_eV": 0.0, "states_at_fermi_level_with_spin_orbit_per_eV_per_atom": null, "dimensions_of_bonding": 3, "is_polar": true, "nearest_neighbours_Å": {"Si–Si": 2.34, "Yb–Si": 2.9}, "neighbours": {"Yb1": "10 Si (4 at 2.99, 4 at 3.03 and 2 at 3.16 Å) and 2 Yb at 3.63 Å", "Yb2, Yb4 and Yb5": "7 Si at 2.90 to 3.06 Å and 6 Yb at 3.63 to 3.71 Å", "Yb3": "12 Si at 2.98 to 3.35 Å", "Yb6": "10 Si at 2.98 to 3.20 Å and 4 Yb at 3.63 to 3.85 Å", "Si1, Si4 and Si7": "2 Si at 2.37 to 2.45 Å (106 to 109° apart) and 7 Yb at 2.90 to 3.28 Å", "Si2 and Si3": "3 Si at 2.34 to 2.39 Å and 6 Yb at 2.95 to 3.09 Å", "Si5 and Si8": "2 Si at 2.39 to 2.45 Å (101° apart) and 6 Yb at 2.98 to 3.35 Å [more Si from 3.20 Å]", "Si6": "3 Si (1 at 2.38 and 2 at 2.39 Å) and 6 Yb (2 at 2.98 and 4 at 3.03 Å)"}, "lowest_mixture_of_other_formulas": [{"formula": "Yb3Si4", "space_group": "Immm", "share_of_atoms": 0.921, "formation_energy_eV_per_atom": -0.662, "structure_is_by_analogy": true}, {"formula": "YbSi2", "space_group": "I4_1/amd", "share_of_atoms": 0.079, "formation_energy_eV_per_atom": -0.557, "structure_is_from": "the Materials Project"}], "energy_above_that_mixture_meV_per_atom": 5}, "structure": {"cell": {"a": 4.221, "b": 7.697, "c": 23.888}, "sites": [["Yb", "2a", 0, 0, 0], ["Yb", "2a", 0, 0, 0.2723], ["Yb", "2b", 0, 0.5, 0.0038], ["Yb", "2b", 0, 0.5, 0.2759], ["Yb", "4d", 0, 0.2501, 0.871], ["Yb", "4d", 0, 0.2566, 0.1447], ["Si", "2a", 0, 0, 0.3987], ["Si", "2a", 0, 0, 0.5917], ["Si", "2a", 0, 0, 0.6897], ["Si", "2b", 0, 0.5, 0.4015], ["Si", "2b", 0, 0.5, 0.6795], ["Si", "4d", 0, 0.2474, 0.4593], ["Si", "4d", 0, 0.255, 0.7451], ["Si", "4d", 0, 0.2923, 0.5583]], "relaxed_in": "r²SCAN", "before_relaxation": {"source": "a calculated one from the Materials Project", "space_group": "Imm2", "cell": {"a": 4.414, "b": 7.746, "c": 24.521}, "sites": [["Yb", "2a", 0, 0, 0], ["Yb", "2a", 0, 0, 0.2727], ["Yb", "2b", 0, 0.5, 0.0028], ["Yb", "2b", 0, 0.5, 0.2756], ["Yb", "4d", 0, 0.2485, 0.87], ["Yb", "4d", 0, 0.2501, 0.144], ["Si", "2a", 0, 0, 0.4007], ["Si", "2a", 0, 0, 0.5914], ["Si", "2a", 0, 0, 0.6877], ["Si", "2b", 0, 0.5, 0.4032], ["Si", "2b", 0, 0.5, 0.6807], ["Si", "4d", 0, 0.2468, 0.4597], ["Si", "4d", 0, 0.2532, 0.7431], ["Si", "4d", 0, 0.2835, 0.5555]]}}, "notes_on_the_results": {"notes": ["The values with spin–orbit coupling rest on a further run, with no atom moved. All the others leave it out. In our tests on six compounds, our DFT code and VASP differed by 0.01 eV per atom on average in the coupling's effect on the formation energy. The states vary steeply with energy near the Fermi level, so their average can be far from the density at that level itself.", "The relaxed crystal is itself among the listed phases, one from the Materials Project, and the Materials Project or the COD lists a sample in its space group.", "No lower state came from starting with parallel or opposed spins."]}, "run_times": {"relaxation_and_ground_state": ["Our DFT code, r²SCAN single point, 2 runs (19 atoms): 31 s (96 k-points, light settings) and 45 s (25 k-points, spin-polarised) on 4 vCPUs (AMD EPYC).", "Our DFT code, r²SCAN single point, 11 runs: from 12 s (19 atoms, 144 k-points, light settings) to 95 s (38 atoms, 72 k-points, spin-polarised, light settings) on 16 vCPUs (AMD EPYC), summing to 6.2 min.", "Our DFT code, r²SCAN relaxation, 2 runs (19 atoms): 25 s (135 k-points, 3 steps) and 30 s (96 k-points, 6 steps) on 16 vCPUs (AMD EPYC).", "Our DFT code, r²SCAN single point with band energies (19 atoms, 120 k-points, bands at 142 k-points): 51 s on 16 vCPUs (AMD EPYC).", "Our DFT code, r²SCAN single point with density of states (19 atoms, 48 k-points, 384-point k-mesh for the density of states): 24 s on 16 vCPUs (AMD EPYC).", "Our DFT code, r²SCAN+SOC single point with density of states (19 atoms, 48 k-points, 384-point k-mesh for the density of states): 1.7 min on 16 vCPUs (AMD EPYC).", "Together these used 2.8 vCPU-hours."]}}